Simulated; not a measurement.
{"formula": "GaSeCl", "space_group": "Pmn2_1", "property": "Bader charges", "method": {"name": "r²SCAN+rVV10, with Bader's analysis of the density", "program": "our DFT code", "known_error": "In our tests on over 100 crystals, our DFT code's and VASP's mean charges of an element differed by 0.01 e in the median, and by about 0.3 e at most, in perchlorates, where our DFT code's match a calculation with all the electrons."}, "notes": ["A Bader charge is not an oxidation state: in a salt it's usually smaller, and in an alloy it also counts how the atoms share the space.", "Our own script averages the atoms' charges, and gives any maximum of the density on a bond between two like atoms of a non-metal or metalloid to those atoms.", "The remaining notes are on the crystal's structure and ground state.", "The gap in r²SCAN+rVV10 is typically 20 to 30% too narrow, by our tests."], "values": {"mean_charges_e": {"Ga": 1.23, "Se": -0.65, "Cl": -0.58}, "mean_basin_volumes_Å3": {"Ga": 13.5, "Se": 30.8, "Cl": 32.7}}, "structure": {"cell": {"a": 3.793, "b": 7.459, "c": 5.437}, "sites": [["Ga", "2a", 0, 0.1253, 0], ["Se", "2a", 0, 0.8438, 0.2223], ["Cl", "2a", 0, 0.358, 0.2338]], "relaxed_in": "r²SCAN+rVV10", "starting_structure": "a calculated one from the Alexandria database"}, "ground_state": {"method": "r²SCAN+rVV10", "program": "our DFT code", "energy_above_hull_meV_per_atom": 0, "magnetic_order": "none"}, "run_times": {"this_property": ["Our DFT code, r²SCAN+rVV10 single point with Bader charges (6 atoms, 240 k-points): 28 s on 4 vCPUs (Intel Xeon)."]}}